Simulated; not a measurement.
{"title": "Next cycle's ligand exchange, on α-cristobalite SiO₂(101) with 4.9 single silanols per nm²: first InMe₃ binds at O–H and loses Me as CH₄; then H₂O replaces the grafted group's Me with OH, releasing CH₄ (twice); and in this step HfCl₄ binds at the grafted group's O–H and loses Cl as HCl", "sort": "next cycle's ligand exchange", "process": "Steps of this sort occur in a precursor's half-cycle of atomic layer deposition. These molecules and this surface are one of many combinations that were calculated for comparison, and need not be a working process.", "equation": "In–O–H* + HfCl₄ → In–O–HfCl₃* + HCl", "notation": "A star marks what is bound to the surface. The atoms before a grafted atom count the surface's hydrogens that its ligands have taken, and it may be bonded to more. Me is methyl.", "surface": "α-cristobalite SiO₂(101) with 4.9 single silanols per nm², carrying the product of O–H* + InMe₃ → O–InMe₂* + CH₄, and then of O–InMe₂* + H₂O → O–InMe(OH)* + CH₄, and then of O–InMe(OH)* + H₂O → O–In(OH)₂* + CH₄. Its In atom is bonded to one O and one OH of the face's own", "molecules": ["InMe₃, trimethylindium (TMIn)", "H₂O, water", "HfCl₄, hafnium tetrachloride", "HCl, hydrogen chloride"], "series": [{"series": "on α-cristobalite SiO₂(101) with 4.9 single silanols per nm²: first InMe₃ binds at O–H and loses Me as CH₄; then H₂O replaces the grafted group's Me with OH, releasing CH₄ (twice); and in this step MCl₄ binds at the grafted group's O–H and loses Cl as HCl", "what_changes": "the central atom M", "here": "Hf"}, {"series": "on α-cristobalite SiO₂(101) with 4.9 single silanols per nm²: first InMe₃ binds at O–H and loses Me as CH₄; then H₂O replaces the grafted group's Me with OH, releasing CH₄ (twice); and in this step HfL₄ binds at the grafted group's O–H and loses L as HL", "what_changes": "the ligand L", "here": "Cl"}, {"series": "on α-cristobalite SiO₂(101) with 4.9 single silanols per nm², at a grafted M–OH: HfCl₄ binds at O–H and loses Cl as HCl", "what_changes": "the hydroxide or amide that is grafted beneath", "here": "In(OH)₂"}], "method": {"slab": "The slab was cut from the bulk crystal, with two sheets of tetrahedra. Its lowest layers are held at the bulk's places, and their cut bonds are capped with H. Its top was annealed with the learned potential PET-MAD-S 1.6, and r²SCAN+rVV10 then chose among several forms. The cell has r²SCAN+rVV10's own lattice constants. For this record DFT relaxed all but the 40 held atoms of the slab's 116 (InSi₃₂H₁₇O₆₆), in a periodic cell of 12.86 by 12.86 Å at 99° (1.63 nm²) that is 27.5 Å high.", "dft": "Plane-wave PAW DFT in our DFT code, with a cutoff of 540 eV (around which the plane waves fade out), the Γ point alone, Gaussian smearing of 0.01 eV and a dipole correction. Each gas is one molecule in a box, at the same cutoff. Structures were converged on r²SCAN+rVV10's own forces, to 0.03 eV/Å unless a doubt says otherwise, by our optimiser, in which a learned potential only chooses the next point. Each energy is then a single point with a search for lower electronic states, magnetic ones included. The values in HSE06-D3(BJ), rev-vdW-DF2, RPBE and ωB97M-V are such single points on r²SCAN+rVV10's structures, and not those methods' own minima or saddles. RPBE has no dispersion term, so can put a state that dispersion binds, as it does a large adsorbed molecule, far too high.", "search": "Paths were searched with the potential PET-MAD (PET-MAD-S 1.6, learned from r²SCAN without spin), with D3(BJ) added. From 4 choices of reacting atoms it relaxed 224 poses with the bonds half made, tried to climb from 32 of them to saddles, and drove the bonds from 20 other starts, and found 22 paths, repeats included. A second learned potential made 174 further searches for saddles and relaxed 200 poses of the adsorbed gas. 7 of the lowest paths were then tried in DFT. The record gives one that runs downhill from the gas if there is one, and otherwise the lowest, preferring those without side reactions. Each saddle has a negative curvature in DFT, and was followed down on both sides. A lower path, or another reaction altogether, may exist. Any barrier between the gas and the path's start wasn't searched for in DFT.", "zero_point_terms": "They are harmonic, from the vibrations of 8 atoms at and around the reacting bonds, with all the others held. Each is for r²SCAN+rVV10's own states, and needn't suit a method whose value is between others.", "warnings": "The optimiser's points go through the program's interface for dynamics, which can warn of a trajectory's energy whenever the search jumps to an unrelated structure. A real change of electronic state at a given structure shows against its single point, and is then listed as a doubt."}, "known_errors": ["This sort of step missed our check against measurements. Against 4 measured apparent activation energies, of silanes with silica's OH and of water with Al–CH₃, with zero-point terms added, r²SCAN+rVV10 was off by 0.27 eV on average (31% of their mean size), and too low in 2. On the same structures the error was 0.26 eV (30%) in HSE06-D3(BJ), 0.28 eV (33%) in rev-vdW-DF2, 0.48 eV (56%) in RPBE. Of 5 differences over 0.3 eV between those cases, r²SCAN+rVV10 had the right sign in 3, and was off by 0.45 eV (55%) on average. One reference was measured in supercritical CO₂, and one is our slope through two measured rates. No barrier of a metal precursor, or on a nitride, was checked. As a rough test of energies, one molecule's ligand exchanges in r²SCAN+rVV10 released this share of a whole cycle's measured heat, which includes the film's condensation: 72% for Al₂O₃.", "In 97 random steps of this kind, searched with one potential, a second search with twice the tries found a path more than 0.1 eV lower, or one with no barrier, in 16, where barriers averaged 0.9 eV. Three slower ones hadn't ended, and neither search can find a mechanism that wasn't among its routes.", "On our structures, mostly of non-metals, VASP's single points repeated 133 of r²SCAN+rVV10's barriers to 0.008 eV on average (1% of their mean size), and 159 reaction energies to 0.012 eV (1%). A finer k-mesh moved such values by under 0.01 eV on average (under 1%), and by 0.17 eV at most.", "Energies are electronic ones, extrapolated to no smearing, with no zero-point, thermal or entropy terms and no spin–orbit coupling. They hold for this slab and coverage, and the slab's size wasn't varied for this case."], "doubts": ["Some of these results are doubtful; see the notes after them."], "reacting_bonds": {"site_and_mechanism": "at an OH bonded to one In, with that group's own hydrogen", "bonds_to_form": ["H113–Cl118", "Hf117–O111"], "bonds_to_break": ["O111–H113"], "bonds_free_to_break_or_stay": ["Hf117–Cl118"]}, "outcome": "One saddle was found on the path. The path's largest rise is from the path's start to the products apart.", "values": [{"quantity": "barrier", "definition": "The energy of the saddle less that of the path's start.", "eV": {"r²SCAN+rVV10": 1.3, "HSE06-D3(BJ)": 1.27, "rev-vdW-DF2": 1.15, "RPBE": 1.15, "ωB97M-V": 1.31}, "agreement": "The slab's 4 methods with dispersion span 0.16 eV, or 12% of r²SCAN+rVV10's value.", "zero_point_term_to_add_eV": {"r²SCAN+rVV10": -0.12}}, {"quantity": "saddle's energy from the gas", "definition": "The energy of the saddle less that of the reactants apart. It's negative where the saddle lies below the gas's level.", "eV": {"r²SCAN+rVV10": -0.83, "HSE06-D3(BJ)": -0.83, "rev-vdW-DF2": -0.61, "RPBE": 0.46, "ωB97M-V": -0.91}, "agreement": "The slab's 4 methods with dispersion agree on the sign, and span 0.30 eV, or 36% of r²SCAN+rVV10's value. RPBE, without dispersion, has the opposite sign to r²SCAN+rVV10.", "zero_point_term_to_add_eV": {"r²SCAN+rVV10": -0.08}}, {"quantity": "reverse barrier", "definition": "The energy of the saddle less that of the path's end.", "eV": {"r²SCAN+rVV10": 0.01, "HSE06-D3(BJ)": 0.01, "rev-vdW-DF2": 0.01, "RPBE": 0.03, "ωB97M-V": 0.03}, "agreement": "The slab's 4 methods with dispersion span 0.02 eV.", "zero_point_term_to_add_eV": {"r²SCAN+rVV10": -0.01}}, {"quantity": "largest rise", "definition": "Each method's own largest rise from one state to a later one, between the reactants and the products, among the states that it calculated. In r²SCAN+rVV10 it's from the path's start to the products apart.", "eV": {"r²SCAN+rVV10": 1.63, "HSE06-D3(BJ)": 1.56, "rev-vdW-DF2": 1.39, "RPBE": 1.15, "ωB97M-V": 1.63}, "agreement": "The slab's 4 methods with dispersion span 0.24 eV, or 15% of r²SCAN+rVV10's value.", "zero_point_term_to_add_eV": {"r²SCAN+rVV10": -0.15}}, {"quantity": "adsorption energy", "definition": "The energy of the path's start less that of the reactants apart. It's negative where the gas binds, before it reacts. Only places near the reacting sites were searched.", "eV": {"r²SCAN+rVV10": -2.13, "HSE06-D3(BJ)": -2.1, "rev-vdW-DF2": -1.75, "RPBE": -0.69, "ωB97M-V": -2.22}, "agreement": "The slab's 4 methods with dispersion agree on the sign, and span 0.47 eV, or 22% of r²SCAN+rVV10's value. RPBE, without dispersion, has the same sign as r²SCAN+rVV10.", "zero_point_term_to_add_eV": {"r²SCAN+rVV10": 0.04}}, {"quantity": "reaction energy", "definition": "The energy of the products apart less that of the reactants apart. It's negative where the step releases energy. The surface after was relaxed from this path's end, and may not be in its lowest form.", "eV": {"r²SCAN+rVV10": -0.49, "HSE06-D3(BJ)": -0.54, "rev-vdW-DF2": -0.36, "RPBE": 0.21, "ωB97M-V": -0.59}, "agreement": "The slab's 4 methods with dispersion agree on the sign, and span 0.23 eV, or 47% of r²SCAN+rVV10's value. RPBE, without dispersion, has the opposite sign to r²SCAN+rVV10.", "zero_point_term_to_add_eV": {"r²SCAN+rVV10": -0.11}}, {"quantity": "reaction energy to the lowest product found", "definition": "The same equation's energy, to the lowest product of a separate search over sites and conformers, which a learned potential proposed and DFT relaxed. No path to that product was calculated. This case's series take this value. Its route or site, before it relaxed: at an OH on In, with the proton of a neighbour, an OH bonded to one In and one Si, with the protons on and beside the graft free to move. In it O97 is bonded to H115, Si73 and Hf117; O103 is bonded to Si81, Hf117 and In110; O104 is bonded to H112 and Si82; O111 is bonded to H113 and In110; H112 is bonded to O104; H113 is bonded to O111; O114 is bonded to H116, Hf117 and In110; H115 is bonded to O97; H116 is bonded to O114; Hf117 is bonded to O114, O103, O97, Cl120, Cl121 and Cl119. It's the lower of the two in r²SCAN+rVV10, but in RPBE the product of the plain reaction energy lies lower.", "eV": {"r²SCAN+rVV10": -0.96, "HSE06-D3(BJ)": -0.89, "rev-vdW-DF2": -0.68, "RPBE": 0.42, "ωB97M-V": -1.07}, "agreement": "The slab's 4 methods with dispersion agree on the sign, and span 0.39 eV, or 41% of r²SCAN+rVV10's value. RPBE, without dispersion, has the opposite sign to r²SCAN+rVV10."}, {"quantity": "reaction energy before anything leaves", "definition": "The energy of the path's end less that of the reactants apart.", "eV": {"r²SCAN+rVV10": -0.83, "HSE06-D3(BJ)": -0.84, "rev-vdW-DF2": -0.61, "RPBE": 0.43, "ωB97M-V": -0.94}, "agreement": "The slab's 4 methods with dispersion agree on the sign, and span 0.33 eV, or 40% of r²SCAN+rVV10's value. RPBE, without dispersion, has the opposite sign to r²SCAN+rVV10.", "zero_point_term_to_add_eV": {"r²SCAN+rVV10": -0.06}}, {"quantity": "desorption energy of what leaves", "definition": "The energy of the products apart less that of the path's end. It includes the surface's relaxation afterwards, and no barrier to it was searched for.", "eV": {"r²SCAN+rVV10": 0.34, "HSE06-D3(BJ)": 0.3, "rev-vdW-DF2": 0.25, "RPBE": -0.22, "ωB97M-V": 0.35}, "agreement": "The slab's 4 methods with dispersion agree on the sign, and span 0.10 eV, or 29% of r²SCAN+rVV10's value. RPBE, without dispersion, has the opposite sign to r²SCAN+rVV10.", "zero_point_term_to_add_eV": {"r²SCAN+rVV10": -0.04}}], "rate_constants": {"about": "log₁₀ of rates in s⁻¹ over one saddle at one site, by harmonic transition-state theory. Each takes its method's energies, and r²SCAN+rVV10's quantum vibrations of the atoms that the zero-point terms cover, with those under 50 cm⁻¹ raised to that. The spread is that of the methods with dispersion. It isn't the whole error, since tunnelling, other paths, anharmonic motion and the other atoms' entropy are left out. None is given where a barrier is too low for the theory, or from a molecule that the method binds by under 3kT. They haven't been checked against measurements, and aren't rates of growth or etching.", "tables": [{"of": "From the path's start over the saddle. The molecule can desorb instead, so this doesn't rank gases by how readily they react. The products lie above this saddle, so the whole step can be far slower.", "rates": [{"celsius": 100, "log10_per_second": {"r²SCAN+rVV10": -2.8, "HSE06-D3(BJ)": -2.4, "rev-vdW-DF2": -0.7, "RPBE": -0.7, "ωB97M-V": -2.8}, "spread_in_decades": 2.1}, {"celsius": 200, "log10_per_second": {"r²SCAN+rVV10": 0.7, "HSE06-D3(BJ)": 1.0, "rev-vdW-DF2": 2.3, "RPBE": 2.3, "ωB97M-V": 0.7}, "spread_in_decades": 1.6}, {"celsius": 300, "log10_per_second": {"r²SCAN+rVV10": 3.0, "HSE06-D3(BJ)": 3.2, "rev-vdW-DF2": 4.3, "RPBE": 4.3, "ωB97M-V": 2.9}, "spread_in_decades": 1.4}, {"celsius": 400, "log10_per_second": {"r²SCAN+rVV10": 4.6, "HSE06-D3(BJ)": 4.8, "rev-vdW-DF2": 5.7, "RPBE": 5.7, "ωB97M-V": 4.5}, "spread_in_decades": 1.2}]}]}, "notes": ["In the search for the lowest product the protons around the graft could move. So its bridging O usually keeps an H, with a neighbouring group having lost one instead, and the graft can gain a further bond to the surface. The equation shows neither."], "states": {"about": "All of these are r²SCAN+rVV10's, unless a key names another method. An atom's number is its place in the cell, and a bonded neighbour is any atom within about 1.3 times the sum of the covalent radii, which at a saddle can be a mere contact. Energies count from the surface before the step, with any arriving gas far away. An imaginary wavenumber is from DFT's curvature along a direction that the optimiser's model gave, so its size is a lower limit. Stiff vibrations are the harmonic ones above 1300 cm⁻¹, of the atoms around the reacting bonds alone. A slab's gap and edges are those of the whole thin slab at its k-points, surface states and underside included, so they aren't the material's own. Where a molecule has no bound empty level, its LUMO is a state of its box. The dipole is the whole cell's, and is positive where its positive end is on top.", "in_order": [{"state": "the surface before the step", "is": "a minimum", "lengths_Å": {"O111–H113": 0.96}, "stiff_vibrations_per_cm": [3850], "bonded_neighbours_Å": {"O111": "H113 0.96, In110 2.00", "H113": "O111 0.96"}, "bader_charges_e": {"O111": -1.2, "H113": 0.57}, "gap_eV": {"r²SCAN+rVV10": 5.06, "HSE06-D3(BJ)": 6.2}, "band_edges_from_the_vacuum_eV": {"r²SCAN+rVV10": {"highest_filled": -7.61, "lowest_empty": -2.55}, "HSE06-D3(BJ)": {"highest_filled": -8.48, "lowest_empty": -2.28}}, "dipole_e_Å": 0.27}, {"state": "the arriving gas", "is": "a molecule of HfCl₄", "lengths_Å": {"Hf117–Cl118": 2.3}, "bonded_neighbours_Å": {"Hf117": "Cl119 2.30, Cl118 2.30, Cl120 2.30, Cl121 2.30", "Cl118": "Hf117 2.30"}, "bader_charges_e": {"Hf117": 2.39, "Cl118": -0.6}, "homo_lumo_gap_eV": {"r²SCAN+rVV10": 5.88, "HSE06-D3(BJ)": 6.82}}, {"state": "the path's start", "is": "a minimum", "energy_eV": -2.13, "lengths_Å": {"H113–Cl118": 3.03, "Hf117–O111": 2.12, "O111–H113": 0.96, "Hf117–Cl118": 2.34}, "stiff_vibrations_per_cm": [3808], "bonded_neighbours_Å": {"O111": "H113 0.96, In110 2.12, Hf117 2.12", "H113": "O111 0.96", "Hf117": "O111 2.12, O104 2.34, Cl119 2.32, Cl118 2.34, Cl120 2.40, Cl121 2.61", "Cl118": "Hf117 2.34"}, "bader_charges_e": {"O111": -1.26, "H113": 0.61, "Hf117": 2.55, "Cl118": -0.62, "sum over the atoms from the gas": 0.01}, "gap_eV": {"r²SCAN+rVV10": 4.73, "HSE06-D3(BJ)": 5.64}, "dipole_e_Å": -0.38, "other_bonds_since_the_reactants": "O104–Hf117 and In110–Cl121 formed"}, {"state": "the saddle", "is": "a saddle", "energy_eV": -0.83, "lengths_Å": {"H113–Cl118": 1.3, "Hf117–O111": 1.94, "O111–H113": 2.1, "Hf117–Cl118": 2.89}, "angles_deg": {"O111–H113–Cl118": 120, "Hf117–Cl118–H113": 75, "H113–O111–Hf117": 90, "Cl118–Hf117–O111": 73}, "imaginary_wavenumber_per_cm": 110, "stiff_vibrations_per_cm": [2779], "bonded_neighbours_Å": {"O111": "Hf117 1.94, In110 1.98", "H113": "Cl118 1.30", "Hf117": "O111 1.94, O104 2.28, Cl119 2.34, Cl121 2.37, Cl120 2.44, Cl118 2.89", "Cl118": "H113 1.30, Hf117 2.89"}, "bader_charges_e": {"O111": -1.25, "H113": 0.36, "Hf117": 2.55, "Cl118": -0.33}, "gap_eV": {"r²SCAN+rVV10": 4.34, "HSE06-D3(BJ)": 5.29}, "dipole_e_Å": -0.44, "other_bonds_since_the_reactants": "O104–Hf117 formed"}, {"state": "the path's end", "is": "a minimum", "energy_eV": -0.83, "lengths_Å": {"H113–Cl118": 1.29, "Hf117–O111": 1.92, "O111–H113": 2.73, "Hf117–Cl118": 2.9}, "stiff_vibrations_per_cm": [2905], "bonded_neighbours_Å": {"O111": "Hf117 1.92, In110 1.97", "H113": "Cl118 1.29", "Hf117": "O111 1.92, O104 2.28, Cl119 2.34, Cl121 2.37, Cl120 2.46, Cl118 2.90", "Cl118": "H113 1.29, Hf117 2.90"}, "bader_charges_e": {"O111": -1.24, "H113": 0.33, "Hf117": 2.55, "Cl118": -0.29}, "gap_eV": {"r²SCAN+rVV10": 4.36, "HSE06-D3(BJ)": 5.31}, "dipole_e_Å": -0.38, "other_bonds_since_the_reactants": "O104–Hf117 formed"}, {"state": "the surface after the step", "is": "a minimum", "lengths_Å": {"Hf117–O111": 1.89}, "bonded_neighbours_Å": {"O111": "Hf117 1.89, In110 1.98", "Hf117": "O111 1.89, O104 2.35, Cl119 2.34, Cl120 2.37, Cl121 2.39"}, "bader_charges_e": {"O111": -1.22, "Hf117": 2.52}, "gap_eV": {"r²SCAN+rVV10": 4.41, "HSE06-D3(BJ)": 5.36}, "band_edges_from_the_vacuum_eV": {"r²SCAN+rVV10": {"highest_filled": -7.88, "lowest_empty": -3.46}, "HSE06-D3(BJ)": {"highest_filled": -8.51, "lowest_empty": -3.15}}, "dipole_e_Å": -0.56, "other_bonds_since_the_reactants": "O104–Hf117 formed"}, {"state": "the leaving gas", "is": "a molecule of HCl", "lengths_Å": {"H113–Cl118": 1.28}, "stiff_vibrations_per_cm": [2970], "bonded_neighbours_Å": {"H113": "Cl118 1.28", "Cl118": "H113 1.28"}, "bader_charges_e": {"H113": 0.29, "Cl118": -0.29}, "homo_lumo_gap_eV": {"r²SCAN+rVV10": 7.77, "HSE06-D3(BJ)": 8.29}}]}, "structures": {"about": "Positions in Å of the reacting groups and the atoms that hold them, with the vacuum along +z. The slab is periodic in its plane, so two bonded atoms may be printed a cell apart. The minima and saddles are r²SCAN+rVV10's.", "the path's start": "O104 1.23 14.34 14.09; In110 2.65 11.34 15.23; O111 3.16 13.30 15.86; H113 4.00 13.68 15.59; Hf117 1.56 14.58 16.40; Cl118 2.85 16.47 15.91; Cl119 1.82 14.62 18.70; Cl120 -0.67 15.47 16.24; Cl121 0.63 12.14 16.53", "the saddle": "O104 1.22 14.32 14.05; In110 2.75 11.27 15.15; O111 2.55 12.99 16.11; H113 4.14 14.37 16.07; Hf117 1.29 14.46 16.32; Cl118 3.89 15.62 15.85; Cl119 1.58 14.86 18.61; Cl120 0.57 16.70 15.69; Cl121 -0.74 13.23 16.33", "the path's end": "O104 1.22 14.33 14.05; In110 2.75 11.29 15.16; O111 2.48 12.98 16.14; H113 4.50 14.80 16.37; Hf117 1.31 14.49 16.32; Cl118 3.87 15.74 15.76; Cl119 1.69 14.98 18.58; Cl120 0.61 16.75 15.63; Cl121 -0.78 13.36 16.41"}, "notes_on_the_results": {"doubts": ["The prepared surface is metastable. "]}, "run_times": ["search for the lowest product with the learned potential PET-MAD and D3(BJ), 4 runs (121 to 125 atoms): 332 to 573 s each on 16 vCPUs (AMD EPYC, Intel Xeon).", "first guesses at the step's saddles with the learned potential PET-MAD and D3(BJ), 4 runs (121 to 125 atoms): 369 to 718 s each on 16 vCPUs (AMD EPYC, Intel Xeon).", "relaxations with a learned potential, and not DFT, 5 runs (116 to 121 atoms): 33 to 58 s each on one shared H100.", "checks of the proposed structures with the learned potential PET-MAD and D3(BJ), 5 runs (121 to 125 atoms): 36 to 2,091 s each on 8 vCPUs (AMD EPYC, Intel Xeon).", "r²SCAN+rVV10 relaxation in our DFT code, with the learned potential PET-MAD choosing the steps, 26 runs (112 to 121 atoms): 32 to 175 s each on 16 vCPUs (AMD EPYC, Intel Xeon).", "r²SCAN+rVV10 single point in our DFT code, with a search for lower electronic states, 29 runs (112 to 121 atoms): 43 to 161 s each on 16 vCPUs (AMD EPYC, Intel Xeon).", "r²SCAN+rVV10 relaxation of a molecule in our DFT code, with the learned potential PET-MAD choosing the steps, 4 runs (2 to 13 atoms): 12 to 37 s each on 8 vCPUs (AMD EPYC, Intel Xeon).", "r²SCAN+rVV10 single point of a molecule in our DFT code, with a search for lower electronic states, 4 runs (2 to 13 atoms): 15 to 42 s each on 8 vCPUs (AMD EPYC, Intel Xeon).", "search for the step's paths with the learned potential PET-MAD and D3(BJ) (121 atoms): 3,600 s on 16 vCPUs (AMD EPYC).", "searches for saddles and their ends with a learned potential, and not DFT, 3 runs (121 atoms): 38 to 146 s each on one shared H100.", "turning groups about their bonds, with no energies: 3 s on 4 vCPUs (AMD EPYC).", "r²SCAN+rVV10 search for saddles and their ends in our DFT code, with the learned potential PET-MAD choosing the steps (121 atoms): 1,429 s on 16 vCPUs (AMD EPYC).", "relaxations with the learned potential PET-MAD and D3(BJ), 2 runs (119 atoms): 100 to 214 s each on 16 vCPUs (AMD EPYC, Intel Xeon).", "rev-vdW-DF2 single point in our DFT code, with a search for lower electronic states, 2 runs (116 to 119 atoms): 47 to 61 s each on 16 vCPUs (AMD EPYC, Intel Xeon).", "RPBE single point in our DFT code, with a search for lower electronic states, 2 runs (116 to 119 atoms): 33 to 48 s each on 16 vCPUs (AMD EPYC).", "HSE06-D3(BJ) single point in our DFT code, with a search for lower electronic states (119 atoms): 17 s on one H100.", "ωB97M-V single point in our DFT code, with a search for lower electronic states (119 atoms): 37 s on one H100.", "rev-vdW-DF2 single point of a molecule in our DFT code, with a search for lower electronic states, 2 runs (2 to 5 atoms): 22 to 28 s each on 8 vCPUs (AMD EPYC, Intel Xeon).", "RPBE single point of a molecule in our DFT code, with a search for lower electronic states, 2 runs (2 to 5 atoms): 8 to 17 s each on 8 vCPUs (AMD EPYC, Intel Xeon).", "HSE06-D3(BJ) single point of a molecule in our DFT code, with a search for lower electronic states, 2 runs (2 to 5 atoms): 24 to 30 s each on 8 vCPUs (AMD EPYC, Intel Xeon).", "ωB97M-V single point of a molecule in our DFT code, with a search for lower electronic states, 2 runs (2 to 5 atoms): 49 to 74 s each on 8 vCPUs (AMD EPYC, Intel Xeon).", "HSE06-D3(BJ) single point in our DFT code, with a search for lower electronic states (116 atoms): 19 s on one H200.", "ωB97M-V single point in our DFT code, with a search for lower electronic states (116 atoms): 32 s on one H200.", "rev-vdW-DF2 single points on 4 structures in our DFT code, with a search for lower electronic states (121 atoms): 273 s on 16 vCPUs (Intel Xeon).", "RPBE single points on 4 structures in our DFT code, with a search for lower electronic states (121 atoms): 174 s on 16 vCPUs (AMD EPYC).", "HSE06-D3(BJ) single points on 4 structures in our DFT code, with a search for lower electronic states (121 atoms): 57 s on one H200.", "ωB97M-V single points on 4 structures in our DFT code, with a search for lower electronic states (121 atoms): 122 s on one H200.", "r²SCAN+rVV10 force constants by finite differences in our DFT code, 5 runs (116 to 121 atoms): 193 to 961 s each on 16 vCPUs (AMD EPYC, Intel Xeon).", "r²SCAN+rVV10 force constants by finite differences in our DFT code, 2 runs (2 to 5 atoms): 62 to 82 s each on 8 vCPUs (AMD EPYC, Intel Xeon)."]}